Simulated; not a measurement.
{"formula": "Sc5Ir6In", "space_group": "Immm", "property": "optical response and colour of a metal", "method": {"name": "r²SCAN", "program": "dft", "known_error": "In our tests on 21 metals, its reflectance near 633 nm missed the measured one by 4 percentage points in the median, but by 19 to 28 in copper, TiN and AuAl₂, and in an earlier test by 38 in VN."}, "notes": ["The spectrum is that of independent particles, without local fields or spin–orbit coupling. The free electrons' damping isn't calculated, but taken as 0.1 eV. The transitions between bands are smeared by 0.1 eV, and their lifetimes, which would smooth peaks and dips, are left out.", "A reflectance is a flat surface's at normal incidence, and the colour is that of its mirror reflection in daylight. They and ε are means over polarisations. The film is free-standing and has that mean ε, and the sunlight is AM1.5G. The sphere is far smaller than the wavelength, and a value for a range is a mean over photon energy. The dip is the lowest clear local minimum from 390 to 750 nm, and its place is only rough.", "The lowest plasmon is taken as the first energy at which ε₁ rises through zero with an ε₂ under 2, or under 5 if that zero is sharp. The strongest peak of energy loss can lie far higher. Over 8 eV ε₁ often grazes zero, so the plasmon can be many eV wide, and another zero could have counted. Its energy hasn't been tested against measurement."], "structure": {"cell": {"a": 4.538, "b": 6.426, "c": 13.617}, "sites": [["Sc", "2a", 0, 0, 0], ["Sc", "4i", 0, 0, 0.3372], ["Sc", "4j", 0.5, 0, 0.1681], ["Ir", "4h", 0, 0.2578, 0.5], ["Ir", "8l", 0, 0.2465, 0.1687], ["In", "2d", 0.5, 0, 0.5]], "relaxed_in": "r²SCAN", "starting_structure": "a guess, made by putting other elements into another crystal's structure, and relaxing or resizing it with learned potentials"}, "values": {"unscreened_plasma_energy_of_free_electrons_eV": 2.12, "least_unscreened_plasma_energy_over_polarisations_eV": 2.03, "polarisation_of_plasmon_and_onset": "none, as they are those of the mean ε", "lowest_plasmon_eV": 13.26, "interband_onset_eV": null, "reflectance_percent": {"450 nm": 35, "550 nm": 52, "633 nm": 60, "650 nm": 60}, "permittivity_at_633_nm": {"ε1": -6.6, "ε2": 15}, "dip_in_reflectance": {"wavelength_nm": 410, "reflectance_percent": 31}, "interband_ε2": {"0.5 eV": 130, "0.75 eV": 102, "1 eV": 55, "1.25 eV": 38, "1.5 eV": 27, "2 eV": 15, "3 eV": 7.5, "5 eV": 17}, "plasmonic_quality_−ε1/ε2_at_633_nm": 0.43, "colour_CIELAB": {"L*": 77, "a*": 3, "b*": 18, "C*": 19}, "sunlight_absorbed_by_an_opaque_piece_percent": 40, "daylight_through_a_10_nm_film_percent": 37, "width_of_hyperbolic_range_eV": 0.0, "absorption_of_a_small_sphere_in_water_um2_per_um3": {"400 to 700 nm": 20, "700 to 1350 nm": 4.3}, "mean_interband_ε2_from_800_to_2500_nm": 67}, "ground_state": {"method": "r²SCAN", "program": "dft", "energy_above_hull_meV_per_atom": 0, "magnetic_order": "none"}, "notes_on_the_results": {"notes": ["The free electrons' plasma energy is 2.12 eV (2.1 along a, 2.0 along b and 2.2 along c). The mean ε₁ first rises through zero at 0.12 eV, but with an ε₂ of 224 that is too damped to count as a plasmon. The lowest zero that is sharp, or has little loss, is the plasmon at 13.26 eV.", "Up to 8 eV, the mean ε₂ of the transitions between bands has local peaks of 131 at 0.5 eV and 18 at 4.3 eV. It is already over 1 at 0.3 eV, the lowest energy that is looked at, so no onset is given. A clear window, in which it stays under 1 just above the plasmon, is looked for only where the plasmon lies under 5 eV.", "At 633 nm, depending on the polarisation, it reflects 62% along a, 57% along b and 60% along c, a contrast of 4 points by the unrounded values.", "Between 0.5 and 5 eV, a small sphere of it in water absorbs with its most prominent peak at 2.36 eV, where its cross-section for each volume is 26 μm² per μm³ and ε is −0.95 + 7.8i for the polarisation that absorbs most. The sphere's plasmon needs ε₁ near −3.5 and a small ε₂.", "From 2.42 eV to 2.57 eV, ε₁ is negative for one polarisation and positive for another, and that is the widest of several such stretches. But to count as hyperbolic it has to be larger in size than ε₂ in both, and no such range is 0.05 eV wide. Within that stretch it comes nearest at 2.47 eV, where ε is 0.77 + 8.1i along a, −1.0 + 10i along b and −0.04 + 8.4i along c."]}, "run_times": {"this_property": ["r²SCAN single point with independent-particle optics (12 atoms, 320 k-points, 160-point k-mesh for the optics, 202 bands, k·p interpolation between the k-points): 3.8 min on 4 vCPUs (AMD EPYC)."]}}